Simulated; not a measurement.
{"formula": "Au2In2Ga", "space_group": "P2_1/m", "property": "plasma frequency and Fermi velocity", "method": {"name": "r²SCAN", "program": "The DFT code and BoltzTraP2 26.3.1", "known_error": "In our tests on 28 metals, its plasma frequencies missed the measured ones by 13% in the median and were mostly too high, most of all in the magnets Fe and FeSn, at 1.7 and 2.6 times the measured."}, "notes": ["BoltzTraP2 interpolated the bands from 1936 irreducible k-points. The sums over the Fermi surface are at 300 K, without spin–orbit coupling. The plasma frequency is Drude's, unscreened. All electrons are taken to have one mean free path λ, which isn't calculated. Correlations that make electrons heavier are left out."], "structure": {"cell": {"a": 4.504, "b": 4.678, "c": 11.082, "beta": 101.72}, "sites": [["Au", "2e", 0.0362, 0.25, 0.0729], ["Au", "2e", 0.3268, 0.25, 0.6533], ["In", "2e", 0.7473, 0.25, 0.4931], ["In", "2e", 0.9006, 0.25, 0.8017], ["Ga", "2e", 0.6006, 0.25, 0.2031]], "relaxed_in": "r²SCAN", "starting_structure": "a calculated one from the Alexandria database"}, "values": {"plasma_frequency_eV": 6.42, "rms_fermi_velocity_1e5_m_per_s": 10.0, "resistivity_times_mean_free_path_1e-16_ohm_m2": 12.4, "lowest_plasma_frequency_eV": 5.13, "highest_plasma_frequency_eV": 7.36, "resistivity_times_mean_free_path_along_best_axis_1e-16_ohm_m2": 9.78, "resistivity_times_mean_free_path_along_worst_axis_1e-16_ohm_m2": 19.6}, "ground_state": {"method": "r²SCAN", "program": "dft", "energy_above_hull_meV_per_atom": 79, "magnetic_order": "none"}, "notes_on_the_results": {"notes": ["The plasma frequency is 7.36 eV along b, 6.57 along a and 5.13 normal to the ab plane, with a root mean square of 6.42. On their own k-mesh, these sums have 0.36 states per eV and atom at the Fermi level.", "The resistivity times λ is 9.78 × 10⁻¹⁶ Ω m² along b, 11.3 along a and 19.6 normal to the ab plane, with a harmonic mean of 12.4.", "The remaining notes are on the crystal's structure and ground state.", "The crystal's structure is within 0.1 Å of space group Cmcm."]}, "run_times": {"this_property": ["r²SCAN single point with band energies, 8 runs (10 atoms, 210 k-points): from 11 s (bands at 100 k-points) to 39 s (bands at 968 k-points) on 16 vCPUs, summing to 3.4 min.", "BoltzTraP2, band interpolation and Boltzmann transport, 4 runs (10 atoms, 7 bands): from 17 s (248 irreducible k-points) to 29 s (1,936 irreducible k-points) on 4 vCPUs (Intel Xeon), summing to 81 s.", "Together these used 60 vCPU-minutes."]}}